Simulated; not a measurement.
{"formula": "MgIn", "space_group": "I4_1/amd", "property": "plasma frequency and Fermi velocity", "method": {"name": "r²SCAN", "program": "The DFT code and BoltzTraP2 26.3.1", "known_error": "In our tests on 28 metals, its plasma frequencies missed the measured ones by 13% in the median and were mostly too high, most of all in the magnets Fe and FeSn, at 1.7 and 2.6 times the measured."}, "notes": ["BoltzTraP2 interpolated the bands from 528 irreducible k-points. The sums over the Fermi surface are at 300 K, without spin–orbit coupling. The plasma frequency is Drude's, unscreened. All electrons are taken to have one mean free path λ, which isn't calculated. Correlations that make electrons heavier are left out."], "caution": "The crystal's structure or ground state is in some doubt; see the notes after the results.", "values": {"plasma_frequency_eV": 8.33, "rms_fermi_velocity_1e5_m_per_s": 12.8, "resistivity_times_mean_free_path_1e-16_ohm_m2": 9.43, "lowest_plasma_frequency_eV": 8.03, "highest_plasma_frequency_eV": 8.9, "resistivity_times_mean_free_path_along_best_axis_1e-16_ohm_m2": 8.67, "resistivity_times_mean_free_path_along_worst_axis_1e-16_ohm_m2": 9.86}, "structure": {"origin_choice": 2, "cell": {"a": 4.43, "c": 9.372}, "sites": [["Mg", "4a", 0, 0.75, 0.125], ["In", "4b", 0, 0.25, 0.375]], "relaxed_in": "r²SCAN", "starting_structure": "a calculated one from the Alexandria database"}, "ground_state": {"method": "r²SCAN", "program": "dft", "energy_above_hull_meV_per_atom": 21, "magnetic_order": "none"}, "notes_on_the_results": {"notes": ["The plasma frequency is 8.03 eV in the ab plane and 8.90 along c, with a root mean square of 8.33. On their own k-mesh, these sums have 0.37 states per eV and atom at the Fermi level.", "The resistivity times λ is 9.86 × 10⁻¹⁶ Ω m² in the ab plane and 8.67 along c, with a harmonic mean of 9.43.", "The remaining notes are on the crystal's structure and ground state.", "The crystal lies 21 meV per atom above another structure of this formula, a measured one (COD 1538230) in space group P4/mmm."]}, "run_times": {"this_property": ["r²SCAN single point with band energies, 5 runs (4 atoms, 600 k-points): from 13 s (bands at 89 k-points) to 23 s (bands at 320 k-points) on 4 vCPUs (Intel Xeon), summing to 94 s.", "BoltzTraP2, band interpolation and Boltzmann transport, 3 runs (4 atoms): from 7 s (4 bands, 89 irreducible k-points) to 13 s (6 bands, 528 irreducible k-points) on 4 vCPUs (AMD EPYC), summing to 31 s.", "Together these used 8.3 vCPU-minutes."]}}